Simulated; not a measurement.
{"formula": "Al(OH)2I·2H2O", "space_group": "C2/c", "property": "spin–orbit splittings at the band edges", "method": {"name": "r²SCAN with spin–orbit coupling", "program": "dft", "known_error": "In our tests on 11 semiconductors with no atom heavier than tellurium, r²SCAN's split-off energies were typically 5% under the measured ones (in Carrier and Wei, arXiv:cond-mat/0403409), while its gaps are usually too narrow, and its spin splittings have had only one test against measurement (Sakano et al., arXiv:1205.3005)."}, "notes": ["The bands, and so the gap, were made self-consistent with spin–orbit coupling, with no atom moved.", "The crystal has an inversion, which with time reversal keeps every level twofold, so no band's spins are split.", "The remaining notes are on the crystal's structure and ground state.", "The gap in r²SCAN+rVV10 is typically 20 to 30% too narrow, by our tests.", "With spin–orbit coupling a gap in r²SCAN+rVV10 is usually too narrow, so it needn't be nearer the real one than the gap without."], "values": {"r²SCAN_gap_without_the_coupling_eV": 4.95, "r²SCAN_gap_with_the_coupling_eV": 4.7, "valence_top_at": "Γ", "conduction_bottom_at": "Γ", "valence_spin_splitting_meV": 0, "valence_spin_splitting_coefficient_α_eV_Å": 0, "conduction_spin_splitting_meV": 0, "conduction_spin_splitting_coefficient_α_eV_Å": 0}, "structure": {"cell": {"a": 9.546, "b": 13.448, "c": 5.171, "beta": 121.73}, "sites": [["Al", "4e", 0, 0.0489, 0.25], ["O", "8f", 0.122, 0.0396, 0.6691], ["O", "8f", 0.1388, 0.1605, 0.2743], ["H", "8f", 0.0899, 0.2127, 0.1187], ["H", "8f", 0.2239, 0.072, 0.8126], ["H", "8f", 0.2454, 0.1457, 0.2997], ["I", "4e", 0, 0.6468, 0.25]], "relaxed_in": "r²SCAN+rVV10", "starting_structure": "a calculated one from the Alexandria database"}, "ground_state": {"method": "r²SCAN+rVV10", "program": "dft", "energy_above_hull_meV_per_atom": 0, "magnetic_order": "none"}, "notes_on_the_results": {"notes": ["Without the coupling, neither edge is a threefold level that lies clear of the other bands, so no split-off energy is given."]}, "run_times": {"this_property": ["r²SCAN single point (24 atoms, 45 k-points): 9 s on 4 vCPUs (Intel Xeon).", "r²SCAN single point (24 atoms, 135 k-points): 12 s on 16 vCPUs (Intel Xeon).", "r²SCAN single point with band energies, 2 runs (24 atoms, 45 k-points): 3 s (bands at 25 k-points) and 16 s (bands at 93 k-points) on 16 vCPUs.", "r²SCAN+SOC single point with band energies (24 atoms, 45 k-points, with a search for the band edges over many further k-points): 22 s on 16 vCPUs (Intel Xeon).", "Together these used 15 vCPU-minutes."]}}